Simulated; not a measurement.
{"formula": "Tl2TcCl2F4", "space_group": "C2/m", "property": "refractive index and optical absorption", "method": {"name": "r²SCAN by independent particles, moved to HSE06's gap, without excitons, local fields, phonons or spin–orbit coupling", "program": "dft", "known_error": "We have no test on magnets, and in our tests on 54 other crystals with direct gaps over 1.2 eV, it missed the refractive index measured below the gap by 3% on average."}, "notes": ["In a magnet one shift for all transitions is crude, and those within an ion's own shell, which colour many such crystals, are missing. With Tl, spin–orbit coupling could lower the edge by anything from almost nothing to about 1.2 eV, and no value from this spectrum is corrected for that. If p, d or f levels of Tl form a band edge, spin–orbit coupling mixes them, which can brighten a weak or forbidden transition, though not one that parity forbids, and can shrink the spread between polarisations.", "Spin–orbit coupling, which is left out, may change the gap and this spectrum.", "The onsets share the error of HSE06's gap. In our one test on a magnet of a 4d or 5d metal HSE06's gap was about 2 eV wider than the measured one, and in 44 magnetic insulators of 3d metals it missed by 0.7 eV on average.", "The remaining notes are on the crystal's structure and ground state.", "r²SCAN can choose the wrong magnetic order, or give one to a crystal that really has none."], "caution": "The crystal's structure or ground state is in some doubt; see the notes after the results.", "values": {"refractive_index_at_long_wavelengths": 1.9, "electronic_permittivity": 3.63, "refractive_index_at_589_nm": 1.95, "refractive_index_at_589_nm_by_polarisation": {"at 25° from c": 1.88, "along b": 1.93, "at 22° from a": 2.05}, "birefringence_at_long_wavelengths": 0.15, "birefringence_at_589_nm": 0.176, "abbe_number": 24, "onset_of_direct_absorption_at_1_per_μm_eV": 3.52, "onset_above_band_gap_eV": 0.08, "onset_of_direct_absorption_at_10_per_μm_eV": 4.56, "direct_absorption_at_589_nm_per_μm": 0, "efficiency_of_an_ideal_solar_cell_0.5_μm_thick_by_direct_absorption_percent": 0.9}, "structure": {"cell": {"a": 11.547, "b": 6.205, "c": 5.188, "beta": 93.29}, "sites": [["Tl", "4i", 0.3609, 0, 0.3304], ["Tc", "2a", 0, 0, 0], ["Cl", "4i", 0.1838, 0, 0.8178], ["F", "8j", 0.0539, 0.2281, 0.2338]], "relaxed_in": "r²SCAN", "starting_structure": "a calculated one from the Alexandria database"}, "ground_state": {"method": "r²SCAN", "program": "dft", "energy_above_hull_meV_per_atom": 31, "magnetic_order": "antiferromagnetic"}, "notes_on_the_results": {"notes": ["Every transition is moved up by 1.21 eV, which makes the least direct gap 3.48 eV, as in HSE06. The band gap in HSE06 is 3.44 eV, and without phonons nothing is absorbed between the two.", "The transition across r²SCAN's least direct gap is forbidden or nearly so: its Kane energy 2|p|²/m is under 0.01 eV. The first transition at that point whose mean Kane energy is 1 eV or more lies 2.65 eV higher.", "Some polarisation reaches 1 per μm at 3.49 eV, and at 3.78 eV all of them do, a spread of 0.29 eV. The first polarisation lies at 11° from c and the last along b, 90° apart. In between, the strongest absorption falls back to 0.41 per μm, at 3.62 eV.", "Up to 10 eV, the mean ε₂, smoothed by 0.1 eV, has 5 peaks, of which the lowest in energy and the most prominent are 0.33 at 3.8 eV, 5.0 at 6.6 eV, 6.4 at 7.2 eV and 4.6 at 8.8 eV.", "The remaining notes are on the crystal's structure and ground state.", "Without a U, the gap in r²SCAN of a compound with moments on an open d shell can be several times too narrow."]}, "run_times": {"this_property": ["HSE06 single point with band energies (18 atoms, 24 k-points, bands at 5 k-points, spin-polarised): 97 s on 16 vCPUs (Intel Xeon).", "r²SCAN single point with independent-particle optics (18 atoms, 108 k-points, 54-point k-mesh for the optics, 164 bands, k·p interpolation between the k-points, spin-polarised): 59 s on 16 vCPUs (Intel Xeon).", "r²SCAN single point with independent-particle optics (18 atoms, 108 k-points, 1 k-point for the optics, 40 empty bands, spin-polarised): 28 s on 16 vCPUs (Intel Xeon).", "Together these used 49 vCPU-minutes."]}}